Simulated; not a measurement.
{"formula": "Lu2WO6", "space_group": "P2/c", "property": "band gap", "method": {"name": "HSE06, without phonons or spin–orbit coupling, but for the values that name the coupling", "program": "dft"}, "notes": ["HSE06's band edges were sought on its k-mesh, at points where the ground state's bands lie at or near their edges, and where its own levels pointed to a narrower gap. So a place that symmetry doesn't fix is usually taken from those bands, and is only rough.", "The change that spin–orbit coupling makes to the gap is from HSE06 made self-consistent with it.", "Coordinates of k are in the reciprocal axes of the conventional cell."], "caution": "The crystal's structure or ground state is in some doubt; see the notes after the results.", "values": {"band_gap_eV": 4.74, "gap_type": "indirect, but nearly direct", "valence_top_at": "Γ", "conduction_bottom_at": "near k = (0, 0.18, 0)", "least_direct_gap_eV": 4.75, "least_direct_gap_at": "Γ", "band_gap_with_spin_orbit_eV": 4.66, "gap_type_with_spin_orbit": "direct, or nearly so", "least_direct_gap_with_spin_orbit_eV": 4.66}, "structure": {"cell": {"a": 7.536, "b": 5.258, "c": 11.195, "beta": 104.74}, "sites": [["Lu", "2e", 0, 0.1833, 0.25], ["Lu", "2f", 0.5, 0.2395, 0.25], ["Lu", "4g", 0.2963, 0.3167, 0.9213], ["W", "4g", 0.2213, 0.2438, 0.6132], ["O", "4g", 0.012, 0.142, 0.8863], ["O", "4g", 0.1326, 0.3466, 0.4499], ["O", "4g", 0.2105, 0.4827, 0.2291], ["O", "4g", 0.2894, 0.036, 0.7744], ["O", "4g", 0.3476, 0.0332, 0.0696], ["O", "4g", 0.4396, 0.4588, 0.604]], "relaxed_in": "r²SCAN", "starting_structure": "a measured one from the Crystallography Open Database"}, "ground_state": {"method": "r²SCAN", "program": "dft", "energy_above_hull_meV_per_atom": 0, "band_gap_eV": 3.54, "band_gap_with_spin_orbit_eV": 3.38, "magnetic_order": "none"}, "notes_on_the_results": {"notes": ["At their nearest, the two edges' k-points lie 0.22 Å⁻¹ apart.", "The remaining notes are on the crystal's structure and ground state.", "Learned potentials relaxed some other structures of this formula and put them higher, and DFT didn't calculate them, so one may still be lower.", "The ground state's band edges weren't searched for again with spin–orbit coupling, so its gap with that may be too wide."], "on_the_method": {"known_error": "In our tests on 35 oxides of early transition metals to which it gave over 4 eV, HSE06's gap was always wider than the measured one, mostly an edge of absorption, by 1.0 eV on average."}}, "run_times": {"this_property": ["HSE06 single point with band energies, 2 runs (36 atoms, 12 k-points): 34 s (bands at 2 k-points) and 68 s (bands at 3 k-points) on 16 vCPUs.", "HSE06+SOC single point with band energies (36 atoms, 12 k-points, bands at 2 k-points): 19 min on 8 vCPUs (Intel Xeon).", "Together these used 2.9 vCPU-hours."]}}